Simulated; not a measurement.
{"formula": "InOBr", "space_group": "Pmmn", "property": "relaxed structure and formation energy", "method": {"name": "r²SCAN+rVV10", "program": "dft", "known_error": "On layered crystals in our tests, it missed measured formation enthalpies by 0.08 eV per atom and volumes by 1.9% on average. Its competing phases and elements may have used one too. Put on one zero, their energies agreed within 0.13 meV per atom in nine of ten, but about one magnetic run in fifty ended in another state."}, "notes": ["A learned potential took the relaxation's first steps, and DFT finished it. No distortion of lower symmetry was looked for, except any that an order of spins or orbitals brings, so the crystal may be unstable against one.", "The hull is built from a list of measured and predicted phases of these elements, in the same method. Most of those were relaxed by a learned potential and then loosely by DFT, which in a few left the potential's cell as it was.", "The formation energy is relative to fcc In, O₂ molecules and solid Br₂.", "The gap in r²SCAN+rVV10 is typically 20 to 30% too narrow, by our tests."], "structure": {"origin_choice": 2, "cell": {"a": 3.632, "b": 4.054, "c": 8.655}, "sites": [["In", "2a", 0.25, 0.25, 0.1145], ["O", "2b", 0.25, 0.75, 0.0379], ["Br", "2b", 0.25, 0.75, 0.66]], "relaxed_in": "r²SCAN+rVV10", "before_relaxation": {"source": "a calculated one from the Materials Project", "space_group": "Pmmn", "origin_choice": 2, "cell": {"a": 3.648, "b": 4.077, "c": 8.908}, "sites": [["In", "2a", 0.25, 0.25, 0.1115], ["O", "2b", 0.25, 0.75, 0.0368], ["Br", "2b", 0.25, 0.75, 0.6688]]}}, "values": {"formation_energy_eV_per_atom": -1.511, "energy_above_hull_meV_per_atom": 0, "cohesive_energy_eV_per_atom": 3.84, "band_gap_eV": 2.69, "gap_is_direct": false, "least_direct_gap_eV": 2.85, "density_g_per_cm3": 5.49, "volume_Å3_per_atom": 21.24, "magnetic_order": "none", "dimensions_of_bonding": 2, "is_polar": false, "nearest_neighbours_Å": {"In–O": 2.13, "In–Br": 2.67}, "neighbours": {"In": "4 O (2 at 2.13 and 2 at 2.24 Å) and 2 Br at 2.67 Å", "O": "4 In (2 at 2.13 and 2 at 2.24 Å)", "Br": "2 In at 2.67 Å (86° apart)"}, "shortest_distances_of_other_pairs_Å": {"In–In": 3.37}, "lowest_mixture_of_other_formulas": [{"formula": "In2O3", "space_group": "Ia-3", "share_of_atoms": 0.556, "formation_energy_eV_per_atom": -1.909, "structure_is_from": "the Materials Project"}, {"formula": "InBr3", "space_group": "C2/m", "share_of_atoms": 0.444, "formation_energy_eV_per_atom": -1.007, "structure_is_from": "the Materials Project"}], "energy_above_that_mixture_meV_per_atom": -2}, "notes_on_the_results": {"notes": ["Through its 4 O and 2 Br, In shares edges with 6 In, and corners with 2 In (In–O–In 144°).", "The strongest bonds, judged by their lengths, form layers, and the shortest contact between those is Br–Br at 3.88 Å.", "Learned potentials relaxed some other structures of this formula and put them higher, and DFT didn't calculate them. The nearest is in space group Pca2_1, and is estimated to lie about 175 meV per atom higher.", "The relaxed crystal is itself among the listed phases, one from the Materials Project, and the Materials Project or the COD lists a sample in its space group.", "No moments survive from a start with parallel spins.", "The band gap is indirect, from the zone-boundary point k = (0, 0, 0.5) to Γ. The least direct gap lies at Γ. Here k is in the reciprocal axes of the conventional cell."]}, "run_times": {"relaxation_and_ground_state": ["r²SCAN+rVV10 single point (6 atoms, 80 k-points, spin-polarised): 8 s on 4 vCPUs (AMD EPYC).", "r²SCAN+rVV10 relaxation (6 atoms, 80 k-points, 6 steps): 14 s on 4 vCPUs (AMD EPYC).", "r²SCAN+rVV10 relaxation (6 atoms, 294 k-points, 2 steps): 6 s on 16 vCPUs (AMD EPYC).", "r²SCAN+rVV10 single point with band energies, 2 runs (6 atoms, 80 k-points): 7 s (bands at 19 k-points) and 10 s (bands at 101 k-points) on 4 vCPUs (AMD EPYC).", "Together these used 4.2 vCPU-minutes."]}}